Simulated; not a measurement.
{"formula": "CaZn2Al5", "space_group": "Immm", "property": "Bader charges", "method": {"name": "r²SCAN, with Bader's analysis of the density", "program": "our DFT code", "known_error": "In our tests on over 100 crystals, our DFT code's and VASP's mean charges of an element differed by 0.01 e in the median, and by about 0.3 e at most, in perchlorates, where our DFT code's match a calculation with all the electrons."}, "notes": ["Sites are numbered by element in the order of the structure's list, and are given only where an element's atoms differ by 0.05 e or more.", "A Bader charge is not an oxidation state: in a salt it's usually smaller, and in an alloy it also counts how the atoms share the space.", "Our own script averages the atoms' charges, and gives any maximum of the density on a bond between two like atoms of a non-metal or metalloid to those atoms.", "Electrons between the atoms, as in an electride, count as an atom's unless the density has a maximum there."], "values": {"mean_charges_e": {"Ca": 1.38, "Zn": -1.83, "Al": 0.46}, "charges_of_unlike_sites_e": {"Al1": 0.3, "Al2": 0.5}, "mean_basin_volumes_Å3": {"Ca": 14.7, "Zn": 25.6, "Al": 16.1}}, "structure": {"cell": {"a": 4.05, "b": 7.365, "c": 9.801}, "sites": [["Ca", "2a", 0, 0, 0], ["Zn", "4j", 0.5, 0, 0.2408], ["Al", "2d", 0.5, 0, 0.5], ["Al", "8l", 0, 0.1853, 0.3571]], "relaxed_in": "r²SCAN", "starting_structure": "a calculated one from the Alexandria database"}, "ground_state": {"method": "r²SCAN", "program": "our DFT code", "energy_above_hull_meV_per_atom": 55, "magnetic_order": "none"}, "run_times": {"this_property": ["Our DFT code, r²SCAN single point with Bader charges (8 atoms, 576 k-points): 21 s on 4 vCPUs (AMD EPYC)."]}}